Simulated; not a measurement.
{"formula": "Rh2FeSn", "space_group": "I4/mmm", "property": "surface energy and work function", "of": {"face": "(1 0 1)", "termination": "half a plane of Fe, with Rh at 0.89 Å beneath it as cut"}, "method": {"name": "r²SCAN on a slab", "program": "dft", "known_error": "In our r²SCAN tests on four faces of Fe and Ni, work functions were 0.25 to 1.0 eV too low, and Fe's mean surface energy matched measurement; other magnets' are untested."}, "notes": ["Those differ slightly, which adds to the error of any difference between the runs, and can by itself fail a check.", "The slab was started in the crystal's magnetic order, and no other was tried at the face.", "The surface stress is rough: in our test on one face of a metal, it went from 0.8 to 1.9 N/m with the mesh and the thickness.", "The moments are sizes, for each element's outermost atoms, however deep those lie. Each is within a sphere whose radius is about 0.4 of its atom's shortest bond, so a change in that bond at the face changes the value by that alone.", "The cut leaves half of one plane on each side, and a face that ends in a whole plane can have very different values.", "The cut breaks 23.8 Rh–Fe (2.71 Å), 11.9 Fe–Sn (2.92 Å), 11.9 Rh–Rh (2.92 Å) and 11.9 Rh–Sn (2.71 Å) bonds per nm², for the two new faces together.", "The slab is bare and stoichiometric. A learned potential (PET-OMat) chose its cut and starting positions, from which r²SCAN relaxed it. A reconstruction may have been missed, and no other thickness was tried.", "The values leave out spin–orbit coupling.", "The remaining notes are on the crystal's structure and ground state.", "r²SCAN can give a metal moments that are too large, or that the real one lacks, and can choose the wrong order."], "caution": "The crystal's structure or ground state is in some doubt; see the notes after the results.", "structure": {"cell": {"a": 4.134, "c": 6.99}, "sites": [["Rh", "4d", 0, 0.5, 0.25], ["Fe", "2a", 0, 0, 0], ["Sn", "2b", 0, 0, 0.5]], "relaxed_in": "r²SCAN", "starting_structure": "a calculated one from the Materials Project", "slab": {"atoms": 24, "thickness_A": 10.7, "surface_cell": {"a": 4.56, "b": 7.41, "gamma": 96.2}}}, "values": {"surface_energy_J_per_m2": 1.88, "work_function_eV": 3.96, "tensile_surface_stress_averaged_over_directions_N_per_m": 0.7, "outer_atoms_move_out_from_slab_middle_A": {"Fe": -0.25}, "moment_within_spheres_of_topmost_atoms_μB": {"Fe": 3.35, "Rh": 0.41}, "their_moment_within_spheres_in_the_crystal_μB": {"Fe": 3.38, "Rh": 0.43}}, "ground_state": {"method": "r²SCAN", "program": "dft", "energy_above_hull_meV_per_atom": 0, "magnetic_order": "ferromagnetic"}, "notes_on_the_results": {"notes": ["Another cut of this face gives 2.02 J/m², as the mean of its two sides.", "The remaining notes are on the crystal's structure and ground state.", "Learned potentials relaxed some other structures of this formula and put them higher, and DFT didn't calculate them, so one may still be lower."]}, "run_times": {"this_property": ["The learned potential PET-OMat, first guess at the structure, which DFT may not use (4 atoms): 12 s on 4 vCPUs (AMD EPYC).", "The learned potential PET-OMat, screening and relaxations of candidate slabs, 3 runs (at most 96 atoms): from 19 s (1 face) to 79 s (13 faces) on 16 vCPUs (AMD EPYC), summing to 2.1 min.", "r²SCAN relaxation in a fixed cell, 4 runs (spin-polarised, cell with vacuum): from 30 s (12 atoms, 81 k-points, 5 steps) to 84 s (24 atoms, 40 k-points, 5 steps) on 16 vCPUs (AMD EPYC), summing to 3.6 min.", "r²SCAN single point, 6 runs (spin-polarised): from 41 s (8 atoms, 1,900 k-points) to 2.0 min (24 atoms, 96 k-points, cell with vacuum) on 16 vCPUs (AMD EPYC), summing to 7.1 min.", "r²SCAN single point, 3 runs (4 atoms, spin-polarised): from 68 s to 2.0 min (both of those: 3,724 k-points) on 4 vCPUs (AMD EPYC), summing to 5.0 min.", "r²SCAN relaxation in a fixed cell (12 atoms, 81 k-points, spin-polarised, cell with vacuum, 4 steps): 75 s on 16 vCPUs (AMD EPYC).", "r²SCAN single point (12 atoms, 196 k-points, spin-polarised, cell with vacuum): 65 s on 16 vCPUs (AMD EPYC).", "Together these used 4.4 vCPU-hours.", "These runs were for 5 cuts of its faces together."]}}